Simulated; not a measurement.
{"formula": "MgAl2O4", "space_group": "Fd-3m", "property": "a dopant's or impurity's charge states, levels and formation energy", "of": {"defect": "Y on Al's site"}, "series": ["Guests on Al's site in MgAl2O4 (Fd-3m)", "Y on Al's site in different crystals"], "results": {"r²SCAN": {"method": {"name": "r²SCAN supercell at one k-point, searched from several starting structures in PBEsol, corrected for its size, and set against HSE06's band edges, with the energies of the states that are stable or nearly so from a larger supercell of 182 atoms", "program": "VASP 6.6.1 for the supercells and the alignment of the band edges, and our DFT code for the host's permittivities, gap in HSE06 and competing phases, with our own scripts for the search, the relaxations and the size correction", "known_error": "As it's run here, against 16 measured levels of s and p elements on a site (12 in Si or Ge), this method was 0.09 eV off on average, or 7% of the gap (34% at worst), where guessing mid-gap is 31% off. That passed our mark. It gave no value for 2 more. The tests of the method as it's run here weren't blind: the calculation, and our rules for which values count, were refined after results on those cases had been seen, though nothing was fitted to them. Localised holes have come out as much as 0.8 eV too deep, which for Zn in Ga₂O₃ was 108% of the measured depth. Formation energies were checked only for 8 interstitial 3d metals in Si, and were 0.43 eV (16%) from measured ones on average, and mostly too low.", "formation_energies": "They are VASP's, all lowered by 0.03 eV, which is our DFT code's difference from it on single points at a charge of 0, each with its own elements. That is because VASP's PAW files here are lighter."}, "values": {"host_band_gap_in_HSE06_eV": 7.18, "stable_charges": [1, 0], "transition_levels": [{"charges": "+1/0", "rests_on": "the carrier's orbital in the distorted cell without it, which avoids self-interaction", "above_valence_band_eV": 0.83, "below_conduction_band_eV": 6.35, "kind": "hole localised at the defect"}], "formation_energy_with_fermi_level_at_valence_band_top_eV": {"+1": 1.42, "0": 2.24, "-1": 9.85}, "formation_energy_with_fermi_level_in_mid_gap_eV": 2.24, "growth_for_these_energies": {"favours_the_defect": "most", "chemical_potentials_from_elements_at_0_K_eV": {"Y": -1.54, "Al": -0.12}, "in_equilibrium_with": ["solid MgO from the Materials Project", "solid Y₃Al₅O₁₂ from the Materials Project"]}, "unpaired_electrons": {"+1": 1, "0": 0}, "capture_of_a_carrier": {"charge_before": 1, "captures": "electron", "zero_phonon_line_eV": 6.35, "relaxation_energy_eV": 1.53, "mean_phonon_energy_meV": 74, "huang_rhys_factor": 20.7, "classical_barrier_to_nonradiative_capture_eV": 3.8, "emission_peak_if_radiative_eV": 4.82, "emission_width_at_300_K_eV": 0.84}}, "bader_charges": {"method": "Bader's partition of r²SCAN's density in our DFT code, on VASP's structures and spins, in units of e. They are usually much smaller than formal charges.", "by_the_cell's_charge": {"0": {"guest": 2.17, "atom_that_it_replaces": 2.59, "nearest_neighbours": [{"element": "O", "count": 6, "mean_charge": -1.66, "in_the_perfect_crystal": -1.73}]}}}, "second_code": {"method": "Our DFT code repeated the stable states in r²SCAN as single points on VASP's structures and spins, with its own PAW files and its own energies of the elements. It then searched each for a lower electronic state, with the spin free and the atoms held. The structures, the band edges, any change in a larger supercell and any hydrogen-like estimate are taken from the first calculation, so those aren't checked. For a localised carrier only the closed shell at its structure was repeated, since its energy is taken from that.", "levels_above_valence_band": {"(+1/0)": {"VASP_eV": 0.83, "dft_eV": 0.83, "difference_as_percent_of_the_gap": 0.0}}, "formation_energy_from_the_elements_in_mid_gap": {"VASP_eV": 0.86, "dft_eV": 0.83, "difference_as_percent": -3.9}, "search_by_charge": {"0": "It found no state more than 0.05 eV lower."}}}, "HSE06": {"method": {"name": "HSE06 supercell at one k-point, with the atoms relaxed from where r²SCAN left them after a search in PBEsol, and also from where the other hybrid did, and corrected for its size, with r²SCAN's changes of energy in a larger supercell of 182 atoms", "program": "Our DFT code, after the semilocal runs in VASP 6.6.1, with our own scripts for the search, the relaxations and the size correction", "known_error": "As it's run here, against 18 measured levels of s and p elements on a site (13 in Si or Ge), this method was 0.08 eV off on average, or 9% of the gap (36% at worst), and mostly too high, where guessing mid-gap is 32% off. That passed our mark. The tests of the method as it's run here weren't blind: the calculation, and our rules for which values count, were refined after results on those cases had been seen, though nothing was fitted to them. It usually binds a localised hole less deeply than the study in r²SCAN does."}, "values": {"stable_charges": null, "transition_levels": null}}, "DD-RSH-CAM": {"method": {"name": "DD-RSH-CAM supercell at one k-point, with the atoms relaxed from where r²SCAN left them after a search in PBEsol, and corrected for its size, with r²SCAN's changes of energy in a larger supercell of 182 atoms", "program": "Our DFT code, after the semilocal runs in VASP 6.6.1, with our own scripts for the search, the relaxations and the size correction", "known_error": "As it's run here, against 16 measured levels of s and p elements on a site (13 in Si or Ge), this method was 0.10 eV off on average, or 10% of the gap (42% at worst), and mostly too high, where guessing mid-gap is 31% off. That passed our mark. It gave no value for 2 more. The tests of the method as it's run here weren't blind: the calculation, and our rules for which values count, were refined after results on those cases had been seen, though nothing was fitted to them. Localised holes have come out over 1 eV too deep, which for Li in MgO is over 150% of the measured depth."}, "values": {"host_band_gap_eV": 9.23, "stable_charges": [1, 0, -1], "further_charges_may_be_stable": true, "transition_levels": [{"charges": "+1/0", "above_valence_band_eV": 1.47, "below_conduction_band_eV": 7.77}, {"charges": "0/-1", "above_valence_band_eV": 8.95, "below_conduction_band_eV": 0.29}], "capture_of_a_carrier": {"charge_before": 1, "captures": "electron", "zero_phonon_line_eV": 7.77, "relaxation_energy_eV": 1.52, "mean_phonon_energy_meV": 72, "huang_rhys_factor": 21.1, "classical_barrier_to_nonradiative_capture_eV": 6.39, "emission_peak_if_radiative_eV": 6.24, "emission_width_at_300_K_eV": 0.83}}}}, "agreement": "The functionals r²SCAN and DD-RSH-CAM agree that this defect can turn positive (a donor level), but not on whether it can also turn negative (an acceptor level): in r²SCAN it is stable at a charge of +1 and 0; in DD-RSH-CAM at +1, 0 and −1. A level counts here however deep it is, and needn't dope the crystal. Further charges may be stable in DD-RSH-CAM. The defect has no settled list of charges in HSE06. The one level that can be compared is (+1/0): r²SCAN and DD-RSH-CAM put it 12% and 16% of the way up their gaps, and differ by 4% of the gap. Levels that aren't settled in HSE06 are left out of this comparison, and may differ more. These results aren't independent: the hybrids start from r²SCAN's structures and spins, or from each other's, and try no other charge, and r²SCAN takes HSE06's band edges.", "formation_energy_from_the_elements_in_mid_gap": {"about": "The guest comes from its element at 0 K, and any atom that it replaces returns to its own, so no compound limits their chemical potentials. The Fermi level is in the middle of HSE06's gap, and each method has its own lowest charge there. The elements have r²SCAN's structures and magnetic orders in each method, but for weak moments and moves worth under 0.05 eV, and any change that r²SCAN found in a larger supercell is added in each. Unless it's noted otherwise, the r²SCAN and rev-vdW-DF2 values are VASP's, shifted by our DFT code's difference from it on single points in r²SCAN. The HSE06 value comes from the same code and supercells as its levels, with no dispersion forces. The rev-vdW-DF2 value comes from single points in VASP on r²SCAN's structures and spins, at each charge within 0.5 eV of the lowest in r²SCAN. HSE06's and rev-vdW-DF2's formation energies haven't been checked against measurements.", "r²SCAN": {"program": "VASP, shifted towards our DFT code", "charge": 0, "energy_eV": 0.83}, "HSE06": {"no_value": "It isn't settled in this method."}, "rev-vdW-DF2": {"program": "VASP, shifted towards our DFT code", "charge": 0, "energy_eV": 0.94}, "agreement": {"on_the_sign": "they agree", "spread_eV": 0.11, "spread_as_percent_of_the_mean_size": 12}}, "explaining_quantities": {"about": "These are for the first supercell, and the charges that came out stable, except those whose energy is only an estimate. Each functional relaxes from the last one's structure, and stops once it's predicted to gain under 8 meV more (16 in r²SCAN, after its first step), so distances may be a few hundredths of an Å off its own minimum, or still the last one's. One k-point can split bonds that should be equal, by as much as 6% for a soft centre in a narrow gap, and so a splitting of that size doesn't show a real distortion. A guest's move off its site may be false too. Orbitals are Kohn–Sham ones at the supercell's one k-point, which misses the band edges, and count from that functional's own valence-band top with no correction for the cell's charge, so they aren't transition levels. The nearest atoms needn't all be bonded.", "host_band_edges_on_r²SCAN's_structure_with_the_mean_potentials_aligned": {"r²SCAN": {"valence_band_top_eV": 0.0, "conduction_band_bottom_eV": 6.2}, "HSE06": {"valence_band_top_eV": -0.86, "conduction_band_bottom_eV": 6.32}}, "host_static_permittivity_in_r²SCAN_principal_values": [8.0, 8.0, 8.0], "r²SCAN": {"moments_and_shares": "within VASP's atomic spheres", "nearest_atoms_of_the_replaced_atom_Å": {"O": [1.92, 1.92, 1.92, 1.92, 1.92, 1.92]}, "by_charge": {"+1": {"nearest_atoms_Å": {"O": [2.13, 2.16, 2.17, 2.17, 2.18, 2.25]}, "guest_off_its_site_Å": 0.02, "largest_move_of_a_host_atom_Å": 0.37, "percent_of_the_trapped_carrier_on_the_guest": 8}, "0": {"nearest_atoms_Å": {"O": [2.18, 2.18, 2.18, 2.18, 2.19, 2.19]}, "guest_off_its_site_Å": 0.0, "largest_move_of_a_host_atom_Å": 0.29, "the_cell's_moment_μB": 0, "highest_filled_orbital": {"eV": 0.01, "percent_on_the_guest": 6}, "lowest_empty_orbital": {"eV": 6.66, "percent_on_the_guest": 36}}}}, "HSE06": {"moments_and_shares": "Hirshfeld's and Voronoi's, in our DFT code", "nearest_atoms_of_the_replaced_atom_Å": {"O": [1.92, 1.92, 1.92, 1.92, 1.92, 1.92]}, "by_charge": {"0": {"is_settled": false, "nearest_atoms_Å": {"O": [2.17, 2.17, 2.17, 2.17, 2.17, 2.17]}, "guest_off_its_site_Å": 0.0, "largest_move_of_a_host_atom_Å": 0.27, "the_cell's_moment_μB": 0, "highest_filled_orbital": {"eV": 0.0, "percent_on_the_guest": 1}, "lowest_empty_orbital": {"eV": 7.75, "percent_on_the_guest": 12}}}}, "DD-RSH-CAM": {"moments_and_shares": "Hirshfeld's and Voronoi's, in our DFT code", "nearest_atoms_of_the_replaced_atom_Å": {"O": [1.91, 1.91, 1.91, 1.91, 1.91, 1.91]}, "by_charge": {"+2": {"is_settled": false, "nearest_atoms_Å": {"O": [2.08, 2.08, 2.17, 2.17, 2.17, 2.18]}, "guest_off_its_site_Å": 0.35, "largest_move_of_a_host_atom_Å": 0.83, "the_cell's_moment_μB": 0, "highest_filled_orbital": {"eV": -0.17, "percent_on_the_guest": 0}, "lowest_empty_orbital": {"eV": 8.39, "percent_on_the_guest": 1}}, "+1": {"nearest_atoms_Å": {"O": [2.09, 2.15, 2.15, 2.17, 2.17, 2.3]}, "guest_off_its_site_Å": 0.06, "largest_move_of_a_host_atom_Å": 0.33, "the_cell's_moment_μB": 1, "moment_on_the_guest_μB": 0.04, "highest_filled_orbital": {"eV": -0.14, "percent_on_the_guest": 0}, "lowest_empty_orbital": {"eV": 4.05, "percent_on_the_guest": 6}}, "0": {"nearest_atoms_Å": {"O": [2.17, 2.17, 2.17, 2.17, 2.17, 2.17]}, "guest_off_its_site_Å": 0.0, "largest_move_of_a_host_atom_Å": 0.27, "the_cell's_moment_μB": 0, "highest_filled_orbital": {"eV": -0.02, "percent_on_the_guest": 1}, "lowest_empty_orbital": {"eV": 9.88, "percent_on_the_guest": 9}}, "-1": {"nearest_atoms_Å": {"O": [2.18, 2.18, 2.2, 2.22, 2.25, 2.27]}, "guest_off_its_site_Å": 0.18, "largest_move_of_a_host_atom_Å": 0.48, "the_cell's_moment_μB": 1, "moment_on_the_guest_μB": 0.31, "highest_filled_orbital": {"eV": 6.91, "percent_on_the_guest": 26}, "lowest_empty_orbital": {"eV": 9.89, "percent_on_the_guest": 10}}}}}, "structure": {"host": {"relaxed_in": "r²SCAN", "relaxed_by": "our DFT code", "origin_choice": 2, "cell": {"a": 8.085}, "sites": [["Mg", "8a", 0.125, 0.125, 0.125], ["Al", "16d", 0.5, 0.5, 0.5], ["O", "32e", 0.2636, 0.2636, 0.2636]], "starting_structure": "a measured one from the Crystallography Open Database"}, "defect_in_r²SCAN": {"supercell_vectors_Å": [[-8.085, -4.042, 4.042], [-4.042, 4.042, 8.085], [-4.042, 8.085, -4.042]], "the_16_nearest_atoms_from_the_guest_by_charge_Å": {"+1": [["O", -2.12, -0.18, -0.16], ["O", -0.19, -0.18, -2.14], ["O", 0.21, 0.21, 2.15], ["O", -0.19, -2.15, -0.18], ["O", 0.17, 2.16, 0.2], ["O", 2.23, 0.27, 0.17], ["Al", -0.07, -2.08, -2.09], ["Al", -2.09, -0.04, -2.09], ["Al", -2.11, -2.09, -0.04], ["Al", 2.01, 2.19, 0.06], ["Al", 0.03, 2.11, 2.12], ["Al", 2.09, 0.1, 2.16], ["Mg", -1.02, -1.01, 3.07], ["O", -1.97, -1.95, -1.95], ["Mg", 1.01, -3.07, 1.04], ["Mg", 1.0, 1.04, -3.07]], "0": [["O", 2.16, 0.2, 0.2], ["O", -0.2, -0.2, -2.16], ["O", -2.16, -0.2, -0.2], ["O", 0.2, 0.2, 2.17], ["O", 0.2, 2.17, 0.2], ["O", -0.2, -2.17, -0.2], ["Al", -2.09, -0.06, -2.09], ["Al", 2.09, 0.06, 2.09], ["Al", 2.1, 2.1, 0.05], ["Al", 0.05, 2.1, 2.11], ["Al", -0.06, -2.1, -2.11], ["Al", -2.11, -2.1, -0.05], ["Mg", 3.07, -1.02, -1.01], ["Mg", 1.01, 1.02, -3.07], ["Mg", -1.01, -1.02, 3.07], ["Mg", -3.07, 1.02, 1.01]]}}}, "notes": {"on all the methods": ["Charges from +2 to −2 were calculated, in a supercell of 84 atoms whose images lie 9.9 Å apart. There, at one mean-value k-point, away from Γ, VASP relaxed 29 defect structures with PBEsol, and then, with r²SCAN, the best at each charge that the defect held. A relaxation stops, often at its first step in the second functional, once it is predicted to gain under 4 meV more in the first or 8 meV in the second (16 after its first step), and that gain is counted. One that runs out of steps may have up to 50 meV left. The size correction (after Kumagai and Oba) uses a static permittivity of 8.0. Of the structures in PBEsol, 8 began from random distortions, at charges of 0 and −1. Where PBEsol left other forms near the best there, the lowest few were relaxed in r²SCAN too. Last, two in PBEsol began from the best structure of a nearby charge. That stage found no clearly lower state that is counted.", "An electron that might trap itself beside it wasn't sought.", "Every value leaves out spin–orbit coupling, which in r²SCAN hardly changes the host's gap.", "The host was relaxed with its symmetry kept. On a coarser k-mesh that both codes took, VASP's gap with the supercell's PAW files differs from our DFT code's in HSE06 by −0.018 eV (−0.3%), and in DD-RSH-CAM by −0.079 eV (−0.9%). The conduction-band bottom is set by our DFT code's gap, so depths below it from VASP's cells would change by as much against VASP's own.", "DD-RSH-CAM's share of exact exchange comes from the electronic permittivity in r²SCAN, and wasn't made self-consistent. Fitted to the screening in the random-phase approximation on r²SCAN's bands, its inverse range is 1.50 Å⁻¹.", "The search can still miss a lower structure. In 91 settled defects of a random sample, twelve further random starting structures at each charge that they held lowered the least energy at some Fermi level by over 0.1 eV in 11, in r²SCAN's first supercell. The median of those falls was 0.4 eV (17% of the gap), and the largest 1.9 eV. Counting unstable charges too, 27 of 424 states fell by over 0.1 eV. This record's values include no such further random structures.", "To scale any error here, 0.1 eV is 1.4% of this crystal's gap in HSE06. The tests and other runs of ours that the methods' notes cite mostly used earlier builds of the programs."], "on r²SCAN": ["Aligned by the mean electrostatic potential, HSE06's valence-band top lies 0.86 eV below r²SCAN's, and its conduction-band bottom 0.11 eV above r²SCAN's, whose gap is 6.20 eV with the supercell's settings. Unless it is said below, a deep level stays put while those edges move, so its depth changes by that edge's shift.", "With r²SCAN, VASP also relaxed the states that are stable or nearly so in a larger supercell, of 182 atoms whose images lie 12.8 Å apart, and corrected them likewise. That changed their energies by −0.17 eV at +1 with the hole trapped and −0.13 eV at 0. The results include those changes, while the structures are the first cell's. Any other charge takes the change of the nearest one that was repeated without a trapped carrier. Counting from the valence-band top, the first cell alone gave (+1/0) at 0.79 eV. A still larger cell might move the formation energy by up to as much again, either way.", "At the level (+1/0) the hole is localised on a pair of O that were 2.71 Å apart. Its energy is taken from the orbital that it empties, in the distorted cell with that orbital filled, since r²SCAN would spread it out, and moves with the valence-band top from r²SCAN to HSE06. No negative state was found to be stable in the gap (though the crossing (0/−1) lies only 0.43 eV inside the conduction band).", "At a charge of 0, it has 6 O at 2.18 Å, where Al had 6 O at 1.92 Å. At a charge of +1 the defect has the localised hole. It is shared by two O, which close from 2.71 to 2.46 Å and hold 42% and 32% of its orbital.", "At a charge of +1 the defect can capture an electron from the conduction-band bottom, which frees 6.35 eV. The atoms then move, by 1.4 amu^½ Å in mass-weighted distance, and give 1.53 eV to phonons, so the emission peaks at 4.82 eV. That relaxation includes its change of +0.29 eV from the first supercell to the larger one in r²SCAN. Of the first supercell's 1.24 eV, 0.44 eV is the correction for the cell's size, mostly for the ions' polarisation beyond it. The motion and its forces are only those within the cell. By the forces that set off that motion, the phonons' mean energy is 74 meV, and so the Huang–Rhys factor is 21. That makes the band 0.79 eV wide at half its height in the cold, and 0.84 eV at 300 K. The two states' parabolas cross 3.8 eV up, which is the classical barrier to capture without light. Any error in HSE06's gap passes into these energies. Stiff modes rule the phonons' mean energy, so the Huang–Rhys factor is a lower bound. In our tests of an earlier version of this method in GaN, emission peaks were 0.15 to 0.9 eV too low, or 4 to 26% of its gap.", "By this method a hole also traps itself in the perfect crystal, by 0.67 eV, so no more than the rest of its depth binds it to the defect.", "With the Fermi level at the valence-band top, the formation energy is 2.91 eV at a charge of +2 and 17.68 eV at −2. By these runs those charges are never stable, and in a larger cell the defect may not keep them.", "O₂ is taken as no richer than at 1000 K and 1 bar, and all else is at 0 K.", "The supercell's shape and volume were held, and the strain around this Y reaches its images, so the formation energies may be too high or too low.", "Where Y has a partly filled d shell, its levels are less sure, since r²SCAN misplaces such a shell. HSE06 often makes so wide a gap too narrow, by a few tenths of an eV or, in the widest, by over 2 eV, so levels may lie further from one edge or both than is given, and one just inside the true gap may be missed. The edges' error also passes into the formation energies of charged states, and of those with a shallow or localised carrier.", "The chemical potentials rest on energies at 0 K in r²SCAN, by our DFT code, of the elements, the host and any competing phases, each relaxed within its symmetry and searched for lower magnetic states in small cells. Those phases were picked from lists of known and predicted crystals by earlier calculations and learned potentials' estimates, so one may have been missed. Unmeasured cells that seem to be only the host with a little of the guest weren't counted.", "The formation energy depends only on the difference between the two chemical potentials, and other pairs may give the same.", "Only the nearest neighbours are listed, so longer bonds may be left out."], "on HSE06": ["Our DFT code then relaxed the perfect cell and seven of the defect's structures in HSE06, on the same lattice. The perfect cell's atoms hardly moved. The valence-band top and the gap of 7.18 eV are HSE06's by our DFT code for the crystal's own cell, whose atoms were relaxed likewise, but on a k-mesh and with its symmetry kept. That hardly changed the gap.", "At each structure's end our DFT code searched for a lower electronic state, with the net spin free. The atoms were held in that search, so it can miss a state that is lower only once they have moved. At a charge of −2 the state that counts is that search's, with opposed moments and no net spin, and lies 0.08 eV below the state with two unpaired electrons from which the search began, which is part of its gain on relaxing.", "At a charge of +1 the defect was also relaxed from the structure and spin that it has in DD-RSH-CAM, which gave no clearly lower state that it holds tightly.", "With r²SCAN, VASP also relaxed the states that are stable or nearly so in a larger supercell, of 182 atoms whose images lie 12.8 Å apart, and corrected them likewise. That changed their energies by −0.17 eV at +1 and −0.13 eV at 0. HSE06 wasn't run in that cell, and its energies at those charges are given the same changes. Any other charge takes the change of the nearest one that was repeated without a trapped carrier. Where its own hole is spread and not trapped, that state takes the change of the one without it.", "Its levels in HSE06 aren't settled, since the study in r²SCAN, with self-interaction taken out, traps a hole on it, and the hybrid binds it less than that study does, and by under 0.6 eV if at all, starting from a structure from that study.", "Counting from the valence-band top, the study from r²SCAN's energies, in the same gap, has (+1/0) at 0.83 eV. That study's energy at a charge of +1 isn't plain r²SCAN's, whose self-interaction tends to spread a carrier. The trapped hole's energy is taken from its orbital, as calculated in the same structure without that carrier.", "These further numbers aren't settled. By HSE06's own states, at +2, +1, 0, −1 and −2, (+1/0) lies 0.05 eV above the valence-band top."], "on DD-RSH-CAM": ["Our DFT code then relaxed the perfect cell and seven of the defect's structures in DD-RSH-CAM, on the same lattice. The perfect cell's atoms moved by up to 0.01 Å, which gained 0.05 eV, and the defect's structures were given the same moves beforehand. The valence-band top and the gap of 9.24 eV are DD-RSH-CAM's by our DFT code for the crystal's own cell, whose atoms were relaxed likewise, but on a k-mesh and with its symmetry kept. That narrowed the gap by 0.02 eV. DD-RSH-CAM's share of exact exchange falls from 100% at short range to 34% at long range, which is the inverse of the crystal's electronic permittivity, and is half way between at 0.3 Å.", "At a charge of +2, some of the holes are in a bond between the host's own O atoms. In DD-RSH-CAM the lowest such bond that we found in the perfect crystal, calculated likewise, has its own level (+2/0) 1.51 eV above the valence-band top. The defect's state in DD-RSH-CAM lies 0.67 eV higher than it would with such holes in such bonds far away (by that bond's energy in the first supercell), so they are taken as the host's, and that method counts no charge from +2 up. Whether a charge more positive than +1 is stable isn't known.", "At each structure's end our DFT code searched for a lower electronic state, with the net spin free. The atoms were held in that search, so it can miss a state that is lower only once they have moved. At a charge of −2 the state that counts is that search's, with opposed moments and no net spin, and lies 0.07 eV below the state with two unpaired electrons from which the search began, which is part of its gain on relaxing.", "With r²SCAN, VASP also relaxed the states that are stable or nearly so in a larger supercell, of 182 atoms whose images lie 12.8 Å apart, and corrected them likewise. That changed their energies by −0.17 eV at +1 and −0.13 eV at 0. DD-RSH-CAM wasn't run in that cell, and its energies at those charges are given the same changes. Any other charge takes the change of the nearest one that was repeated without a trapped carrier. Where its own hole is spread and not trapped, that state takes the change of the one without it.", "As the Fermi level rises through the gap, the defect's charge seems to go from +2 to +1, then 0, then −1. (+2/+1) isn't settled, and came out 0.89 eV above the valence-band top and 8.35 eV below the conduction-band bottom. (+1/0) lies 1.47 eV above the valence-band top and 7.77 eV below the conduction-band bottom. (0/−1) lies 8.95 eV above the valence-band top and 0.29 eV below the conduction-band bottom.", "Counting from the valence-band top, the study from r²SCAN's energies, in HSE06's gap of 7.2 eV, has (+1/0) at 0.83 eV. That puts (+1/0) 6.35 eV below HSE06's conduction-band bottom. That study's energy at a charge of +1 isn't plain r²SCAN's, whose self-interaction tends to spread a carrier. The trapped hole's energy is taken from its orbital, as calculated in the same structure without that carrier.", "At a charge of 0, it has 6 O at 2.17 Å, where Al had 6 O at 1.91 Å. At a charge of +1, with one unpaired electron and 80% of the atoms' spin on one O, it has 6 O at 2.09 to 2.30 Å, where Al had 6 O at 1.91 Å. At a charge of −1, with one unpaired electron and 44% of the atoms' spin on one Y and one Mg, it has 6 O at 2.18 to 2.27 Å, where Al had 6 O at 1.91 Å. At a charge of +2, it has 6 O at 2.08 to 2.18 Å, where Al had 6 O at 1.91 Å, and lies 0.4 Å off the site, and 2 O atoms have moved 0.8 Å off their sites, and two O have formed a bond of 1.46 Å.", "The defect's own relaxation in DD-RSH-CAM gained 0.11 eV at +2, 0.76 eV at +1, 0.02 eV at 0, 0.16 eV at −1 and 0.09 eV at −2. With self-interaction taken out, the study in r²SCAN traps a hole 0.83 eV from the valence-band top, at a charge of +1. Methods can differ by half an eV or more on such a carrier, even on one structure.", "At a charge of +1 the defect can capture an electron from the conduction-band bottom, which frees 7.77 eV. The atoms then move, by 1.7 amu^½ Å in mass-weighted distance, and give 1.52 eV to phonons, so the emission peaks at 6.24 eV. Of that relaxation, 0.45 eV is the correction for the cell's size, mostly for the ions' polarisation beyond it. The motion and its forces are only those within the cell. By the forces that set off that motion, the phonons' mean energy is 72 meV, and so the Huang–Rhys factor is 21. That makes the band 0.78 eV wide at half its height in the cold, and 0.83 eV at 300 K. The two states' parabolas cross 6.4 eV up, which is the classical barrier to capture without light. Any error in DD-RSH-CAM's gap passes into these energies. Stiff modes rule the phonons' mean energy, so the Huang–Rhys factor is a lower bound. This hybrid's light, as it's calculated here, wasn't checked against measurement.", "In our tests on oxides of Zn, Cd or main-group metals, DD-RSH-CAM's gap was usually wider than the measured one, in nine of them by 0.7 eV on average. So this gap may be too wide, and levels may lie nearer one edge or both than is given.", "The search can miss holes that are trapped on separate anions, and the hybrid was given a further start for them only where its notes say so, on one choice of atoms. So a state with several holes may lie lower than any here, by some tenths of an eV or more, which would move or add levels on the valence band's side.", "This Y has no valence electron left to give once the defect's charge is 0, so at +2 the further holes are on the host's atoms.", "Only the nearest neighbours are listed, so longer bonds may be left out."]}, "run_times": ["HSE06 single point, with a search for lower states, in our DFT code (84 atoms): 163 s on 8 vCPUs (AMD EPYC).", "HSE06 relaxation, with a search for lower states, in our DFT code, 8 runs (84 atoms): 75 to 1,538 s each on 8 vCPUs (AMD EPYC, Intel Xeon).", "HSE06 band edges of the host in our DFT code (14 atoms): 12 s on 16 vCPUs (AMD EPYC).", "HSE06 relaxation of the host's own cell in our DFT code (14 atoms): 20 s on 8 vCPUs (AMD EPYC).", "HSE06 band edges of the host in our DFT code (14 atoms): 80 s on 8 vCPUs (Intel Xeon).", "DD-RSH-CAM single point, with a search for lower states, in our DFT code, 2 runs (84 atoms): 160 to 335 s each on 8 vCPUs (AMD EPYC).", "DD-RSH-CAM relaxation, with a search for lower states, in our DFT code, 8 runs (84 atoms): 305 to 2,728 s each on 8 vCPUs (AMD EPYC).", "DD-RSH-CAM band edges of the host in our DFT code (14 atoms): 18 s on 16 vCPUs (AMD EPYC).", "DD-RSH-CAM relaxation of the host's own cell in our DFT code (14 atoms): 108 s on 8 vCPUs (Intel Xeon).", "DD-RSH-CAM band edges of the host in our DFT code (14 atoms): 52 s on 8 vCPUs (AMD EPYC).", "r²SCAN single point, with a search for lower states, in our DFT code, 3 runs (84 atoms): 34 to 79 s each on 8 vCPUs (AMD EPYC, Intel Xeon).", "r²SCAN single point of a reference in our DFT code, 2 runs (1 to 2 atoms): 3 to 11 s each on 8 vCPUs (AMD EPYC, Intel Xeon)."]}